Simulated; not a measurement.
{"formula": "Si2H6Se", "space_group": "P4_32_12", "property": "relaxed structure and formation energy", "method": {"name": "r²SCAN+rVV10", "program": "dft", "known_error": "On molecular and organic crystals with hydrogen in our tests, none with a Hubbard U, it put 14 formation energies 0.1 eV per atom below their measured enthalpies, and made volumes 5% too small, on average. Its competing phases and elements may have used any of our builds. Put on one zero, their energies agreed within 0.13 meV per atom in nine of ten, but about one magnetic run in fifty ended in another state."}, "notes": ["The hull is built from a list of measured and predicted phases of these elements, in the same method. Most of those were relaxed by a learned potential and then loosely by DFT, which in a few left the potential's cell as it was.", "The formation energy leaves out zero-point energy, which matters with so much hydrogen.", "The cohesive energy is relative to free atoms, and not to free molecules.", "A label such as Si1 counts that element's sites, in the structure's order.", "Our list of phases has no other structure of this formula, so none was compared.", "In a crystal of molecules, the gap in r²SCAN+rVV10 was typically 35 to 45% narrower than by G₀W₀ in our tests."], "structure": {"cell": {"a": 8.152, "c": 15.261}, "sites": [["Si", "8b", 0.0972, 0.2642, 0.1468], ["Si", "8b", 0.1607, 0.275, 0.6607], ["H", "8b", 0.0592, 0.756, 0.695], ["H", "8b", 0.0305, 0.3929, 0.6861], ["H", "8b", 0.1057, 0.0936, 0.338], ["H", "8b", 0.1033, 0.1569, 0.8853], ["H", "8b", 0.0842, 0.3848, 0.0747], ["H", "8b", 0.1827, 0.732, 0.3245], ["Se", "8b", 0.1268, 0.7879, 0.9913]], "relaxed_in": "r²SCAN+rVV10", "before_relaxation": {"source": "a measured one from the Crystallography Open Database", "space_group": "P4_32_12", "cell": {"a": 8.36, "c": 15.4}, "sites": [["Si", "8b", 0.1033, 0.2663, 0.1487], ["Si", "8b", 0.1601, 0.2725, 0.6614], ["H", "8b", 0.01, 0.72, 0.7], ["H", "8b", 0.04, 0.38, 0.7], ["H", "8b", 0.12, 0.12, 0.36], ["H", "8b", 0.12, 0.15, 0.88], ["H", "8b", 0.15, 0.31, 0.06], ["H", "8b", 0.17, 0.76, 0.36], ["Se", "8b", 0.1357, 0.7902, 0.9935]]}}, "values": {"formation_energy_eV_per_atom": -0.094, "energy_above_hull_meV_per_atom": 0, "cohesive_energy_eV_per_atom": 3.02, "band_gap_eV": 4.2, "gap_is_direct": true, "least_direct_gap_eV": 4.2, "density_g_per_cm3": 1.85, "volume_Å3_per_atom": 14.08, "magnetic_order": "none", "dimensions_of_bonding": 0, "is_polar": false, "nearest_neighbours_Å": {"Si–H": 1.48, "Si–Se": 2.29}, "neighbours": {"Si1 and Si2": "3 H at 1.48 Å and 1 Se at 2.29 to 2.30 Å [SiH₃Se tetrahedron, angles 105 to 112°]", "H1, H2, H3, H4, H5 and H6": "1 Si at 1.48 Å", "Se": "2 Si at 2.29 and 2.30 Å (95° apart)"}, "shortest_distances_of_other_pairs_Å": {"Si–Si": 3.38}, "lowest_mixture_of_other_formulas": [{"formula": "H2", "space_group": "I4/mmm", "share_of_atoms": 0.593, "formation_energy_eV_per_atom": -0.004, "structure_is_from": "the Materials Project"}, {"formula": "Si2H2Se3", "space_group": "P-42_1c", "share_of_atoms": 0.259, "formation_energy_eV_per_atom": -0.344, "structure_is_by_analogy": true}, {"formula": "Si", "share_of_atoms": 0.148}], "energy_above_that_mixture_meV_per_atom": -2}, "measured": ["Measured at 125 K: a = 8.360 Å and c = 15.400 Å (Journal of the Chemical Society. Dalton Transactions, Inorganic Chemistry, page 211, 1982; COD 4031378). The relaxed volume is 5.8% smaller. In the measured cell, the relaxed fractional coordinates put every atom but H within 0.09 Å of its measured place, and every H within 0.87 Å. A measured place of H is often rough, above all where it was found with X-rays, which hardly see H and put it too near the atom that it is bonded to.", "Measured: volume 14.95 Å³/atom (diffraction)."], "notes_on_the_results": {"notes": ["DFT reaches this structure both by itself and after a learned potential has taken the relaxation's first steps. No distortion of lower symmetry was looked for, except any that an order of spins or orbitals brings, so the crystal may be unstable against one.", "Its volume ends 6% smaller than in the measured structure from which it began. The calculation leaves out thermal and zero-point expansion.", "Through its 3 H and 1 Se, each Si shares a corner with 1 Si (Si–Se–Si 95°).", "The strongest bonds, judged by their lengths, form separate Si₂H₆Se groups, and the shortest contact between those is H–H at 2.47 Å. Between atoms other than H it is Si–Se at 3.47 Å.", "The formation energy is relative to diamond Si, H₂ molecules and trigonal Se.", "The relaxed crystal is itself among the listed phases, one from the Materials Project, and the Materials Project or the COD lists a sample in its space group.", "No moments survive from a start with parallel spins.", "The band gap is direct, at Γ."]}, "run_times": {"relaxation_and_ground_state": ["The learned potential PET-MAD, first guess at the structure, which DFT may not use (72 atoms): 20 s on 4 vCPUs (AMD EPYC).", "r²SCAN+rVV10 single point, 2 runs (72 atoms, 8 k-points, spin-polarised): 25 to 28 s each on 16 vCPUs (Intel Xeon).", "r²SCAN+rVV10 relaxation, 4 runs (72 atoms): from 15 s to 44 s (both of those: 8 k-points, 10 steps) on 16 vCPUs, summing to 1.7 min.", "r²SCAN+rVV10 single point with band energies, 2 runs (72 atoms, 8 k-points): 20 s (bands at 5 k-points) and 85 s (bands at 46 k-points) on 16 vCPUs (Intel Xeon).", "Together these used 71 vCPU-minutes."]}}